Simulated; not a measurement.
{"formula": "Ti2VSbN", "space_group": "Cmcm", "property": "magnetic moments under pressure", "method": {"name": "r²SCAN, from cells of slightly less and more volume with the shape and atoms relaxed, at 0 K", "program": "dft", "known_error": "In our tests of r²SCAN on three strongly magnetic metals, the net moment's fall with pressure was within 12% of the measured one in two of them, but three times too small in YFe₂, and in 29 crystals whose d ln m/d ln V was 1 or more, another meta-GGA found no magnetic order in half, and typically differed by a factor of two in the rest."}, "notes": ["The values leave out spin–orbit coupling.", "The remaining notes are on the crystal's structure and ground state.", "r²SCAN can give a metal moments that are too large, or that the real one lacks, and can choose the wrong order."], "structure": {"cell": {"a": 3.103, "b": 11.877, "c": 7.899}, "sites": [["Ti", "8f", 0, 0.3879, 0.0551], ["V", "4c", 0, 0.0374, 0.25], ["Sb", "4c", 0, 0.7337, 0.25], ["N", "4a", 0, 0, 0]], "relaxed_in": "r²SCAN", "starting_structure": "a calculated one, made by putting other elements into a structure from the Materials Project or the Crystallography Open Database and relaxing it with the learned potential PET-OMat"}, "values": {"log_moment_slope_with_log_volume": 2.42, "hydrostatic_bulk_modulus_GPa": 141}, "ground_state": {"method": "r²SCAN", "program": "dft", "energy_above_hull_meV_per_atom": 80, "magnetic_order": "antiferromagnetic"}, "notes_on_the_results": {"notes": ["With 2% less and more volume (steps of 0.02 in ln V), and the shape and atoms relaxed, in the same magnetic order, the pressure changes by +2.96 and −2.67 GPa, which is a bulk modulus of 141 GPa. Each 1% of volume changes a by 0.32%, b by 0.47% and c by 0.21%.", "The integral of the spin density's size, which is 0.40 μB per atom, changes by −4.96% when squeezed and by +4.70% when stretched, so d ln m/d ln V is 2.42."]}, "run_times": {"this_property": ["r²SCAN relaxation in a fixed cell, 7 runs (20 atoms, 320 k-points, spin-polarised): from 57 s (2 steps) to 1.9 min (5 steps) on 16 vCPUs (AMD EPYC), summing to 9.9 min."]}}